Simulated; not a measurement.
{"formula": "KZnAsSe3", "space_group": "P2_1/m", "property": "band gap", "method": {"name": "HSE06, without phonons or spin–orbit coupling, but for the values that name the coupling", "program": "dft", "known_error": "In our tests on 150 semiconductors to which it gave 1 to 4 eV, HSE06 missed the measured gap by 0.3 eV on average, and was up to about 1 eV too narrow in ionic ones."}, "notes": ["HSE06's band edges were sought on its k-mesh, at points where the ground state's bands lie at or near their edges, and where its own levels pointed to a narrower gap. So a place that symmetry doesn't fix is usually taken from those bands, and is only rough.", "Coordinates of k are in the reciprocal axes of the conventional cell."], "structure": {"cell": {"a": 8.821, "b": 3.965, "c": 9.517, "beta": 107.24}, "sites": [["K", "2e", 0.2011, 0.25, 0.2447], ["Zn", "2e", 0.0895, 0.25, 0.6112], ["As", "2e", 0.6647, 0.25, 0.1166], ["Se", "2e", 0.1282, 0.25, 0.8776], ["Se", "2e", 0.5465, 0.25, 0.853], ["Se", "2e", 0.7953, 0.25, 0.4725]], "relaxed_in": "r²SCAN+rVV10", "starting_structure": "a calculated one from the Alexandria database"}, "values": {"band_gap_eV": 1.78, "gap_type": "indirect", "valence_top_at": "near k = (0, 0.17, 0.5)", "conduction_bottom_at": "zone-boundary point k = (0.5, 0, 0)", "least_direct_gap_eV": 2.11, "least_direct_gap_at": "zone-boundary point k = (0.5, 0, 0)", "band_gap_with_spin_orbit_eV": 1.75}, "ground_state": {"method": "r²SCAN+rVV10", "program": "dft", "energy_above_hull_meV_per_atom": 43, "band_gap_eV": 1.41, "magnetic_order": "none"}, "notes_on_the_results": {"notes": ["The gap with spin–orbit coupling is HSE06's, less the 0.03 eV that the coupling takes from the gap in r²SCAN on this structure."]}, "run_times": {"this_property": ["HSE06 single point with band energies (12 atoms, 48 k-points, bands at 5 k-points): 27 s on 16 vCPUs (Intel Xeon).", "r²SCAN single point, 2 runs (12 atoms): 13 s (36 k-points) and 28 s (120 k-points) on 4 vCPUs (Intel Xeon).", "r²SCAN single point with band energies (12 atoms, 36 k-points, bands at 87 k-points): 23 s on 16 vCPUs (Intel Xeon).", "r²SCAN single point with band energies, 3 runs (12 atoms, 36 k-points): from 16 s (bands at 15 k-points) to 26 s (bands at 44 k-points) on 4 vCPUs (Intel Xeon), summing to 61 s.", "r²SCAN+SOC single point with band energies (12 atoms, 36 k-points, with a search for the band edges over many further k-points): 18 s on 16 vCPUs (Intel Xeon).", "Together these used 25 vCPU-minutes.", "Of these, the runs added for a study of the band edges with spin–orbit coupling (methods run: r²SCAN, r²SCAN+SOC) used 18 vCPU-minutes.", "A calculation may also rest on runs that weren't added for it."]}}